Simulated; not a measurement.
{"material": "amorphous SiO₂/largely crystalline HfO₂ with an oxide layer of 50% Be and 50% La, at 3.6×10¹⁴ cations/cm²", "family": "thinner and thicker dipole layers between amorphous silica and largely crystalline hafnia", "design": {"dopant": "La", "codopant": "Be", "share": 50, "cations": 4}, "added_cations_1e14_per_cm2": {"Be": 1.81, "La": 1.81}, "method": "Learned potentials made this structure. NEP89 quenched the two films, and PET-MAD relaxed them, and then, with every mass set to 25 u, melted the middle of the stack at 5000 K, held it at 3200 K for 4.5 ps, cooled it to 1400 K in 9 ps and then to 100 K, and relaxed it. r²SCAN at 500 eV (PAW, Γ point, dipole correction) then relaxed it for up to 12 steps, towards 0.12 eV/Å. Atoms tagged 0 stayed where the potentials put them, and those tagged 2 moved as one body. The undoped stacks' and crystalline oxides' values were calculated beforehand in the DFT code, with the same PAW files. A threshold shift is the vacuum step of a blank, which is the same stack with a layer of HfO₂, less this stack's. The blank's layer has as many cations as this one. What HSE06 adds to the blank is taken from a blank with eight. No cell was tested for whether bonds still join the silica to the hafnia.", "check_against_measurements": "At this dose the method failed its check. With La, Al and Y, mean shifts from the blank were 0.165 V off, where predicting no shift gives 0.166, though the three came out in the measured order. From the stack with no layer, which wasn't the check's zero, they were 0.05 V off. The measured values were interpolated or scaled from other doses, and the other elements and quantities are unchecked at this one. No measured shift was compared for Be. Measured with La alone, in other stacks: −55 mV for each 10¹⁴/cm² (Suarez-Segovia et al., IEEE Electron Device Letters), and −0.35 V from a cap of unknown dose (Sato et al., VLSI Symposium 2008).", "limits": "There is no silicon channel, gate metal or fixed charge, and the layer was put at the interface by hand. The potentials have no explicit long-range electrostatics. PET-MAD's energies favour large dipoles more than r²SCAN's do, so it probably exaggerates differences between layers. The slab's free faces can set its gap. The melt's height is fixed by an assumed volume for each oxide, which the added thickness mostly repeats.", "note": "This is one small glass. Its step scatters from glass to glass by 0.6 to 1.2 V, depending on the layer, so only the mean of many is a prediction. A state's shares are as the DFT code divides it among the atoms, and another division would give other shares.", "zero_of_the_shifts": "The blank only adds HfO₂ to HfO₂, which should shift nothing, yet its vacuum step lies 0.21 ± 0.05 V from that of the stack with no layer, for an unknown cause. So the zero of these shifts is unsure by about that much, and those from the blank were mostly more negative than the measured ones.", "threshold_shift_of_all_cells_V": {"mean": -0.301, "standard_error": 0.077, "cells": 127, "mean_from_the_stack_with_no_layer": -0.089}, "r2SCAN": {"vacuum_step_hafnia_less_silica_eV": -0.835, "slab_gap_eV": 4.194, "highest_filled_state_shares": {"O": 0.94, "Si": 0.0, "Hf": 0.05, "Be": 0.0, "La": 0.01}, "lowest_empty_state_shares": {"O": 0.39, "Si": 0.0, "Hf": 0.61, "Be": 0.0, "La": 0.0}, "threshold_shift_V": -1.048, "largest_force_left_eV_per_angstrom": 0.062, "dopants": {"Be": {"effective_coordination_number": 2.96, "oxygen_bond_angstrom": 1.525, "share_of_its_oxygens_on_Si": 0.17, "share_of_its_oxygens_on_Hf": 1.0}, "La": {"effective_coordination_number": 5.37, "oxygen_bond_angstrom": 2.426, "share_of_its_oxygens_on_Si": 0.64, "share_of_its_oxygens_on_Hf": 0.55}}, "Si_O_Si_bridges": 43, "oxygens_on_one_Si": 10, "O_O_bonds": 0}, "structure_from_the_learned_potentials": {"cell_angstrom": [10.5, 10.5, 27.0], "elements": "O O Si O O O O Si O O O Si O O O Si O Si Si O O O O O O O Si O Si Si O O O Si O O Si O Si O Si O O O O Si O O Si O Si O O O O Si O O Si O O Si Si O O Si Si O Si Si O O O Hf O Hf O Hf Hf Hf Hf Hf O O O O O Hf O O O O O O O Hf O Hf O Hf O Hf O O Hf O Hf O Hf O O O Hf O O O O Hf O O O O O Hf O Hf Hf O O O Hf O Hf O O O O Hf O Hf O O O O O O Be Be O O O La La", "tags": "011101100111100111110100110110010101000001100110000011000111101100001101111222121222221211121211222122211122121111222122121211211211111122222121111111111", "positions_angstrom": [[8.967, 6.445, 8.056], [0.742, 9.236, 11.295], [7.556, 3.33, 17.09], [5.053, 6.876, 9.504], [9.405, 0.626, 7.942], [8.375, 6.256, 12.316], [9.427, 4.988, 10.273], [9.169, 3.607, 6.187], [5.308, 5.463, 5.228], [10.11, 2.463, 14.607], [8.605, 8.822, 11.806], [7.656, 7.51, 11.606], [4.056, 0.677, 14.18], [7.286, 8.563, 7.819], [1.901, 3.538, 7.469], [9.653, 2.8, 13.091], [8.117, 2.418, 12.644], [2.022, 4.35, 8.869], [8.521, 1.021, 9.301], [2.746, 9.463, 9.536], [4.008, 9.13, 7.308], [3.626, 4.743, 9.103], [6.119, 5.39, 7.661], [0.86, 5.498, 8.729], [7.134, 0.19, 9.163], [2.544, 5.826, 13.618], [3.455, 10.267, 8.304], [8.023, 2.459, 9.935], [2.144, 10.019, 10.935], [6.698, 5.622, 6.109], [3.082, 10.198, 5.146], [0.141, 2.137, 12.006], [2.336, 0.606, 7.48], [9.722, 9.377, 10.761], [7.866, 4.524, 5.762], [9.435, 0.424, 10.489], [9.377, 0.523, 6.315], [7.292, 7.122, 5.753], [1.704, 3.716, 5.866], [3.676, 7.601, 5.013], [1.979, 0.696, 5.885], [2.606, 2.836, 12.63], [6.072, 7.418, 11.994], [3.804, 6.419, 7.193], [4.608, 0.813, 8.827], [1.618, 2.416, 11.457], [5.977, 1.39, 11.146], [8.884, 2.026, 5.863], [8.414, 7.812, 8.73], [9.402, 3.874, 7.772], [4.685, 5.792, 8.384], [0.396, 0.261, 5.737], [1.729, 3.579, 10.276], [5.172, 6.464, 15.944], [2.661, 4.949, 5.303], [9.754, 5.168, 8.677], [0.123, 4.007, 5.504], [9.861, 4.402, 12.913], [7.092, 2.628, 11.338], [3.554, 7.193, 11.512], [7.601, 7.3, 10.016], [7.172, 8.71, 6.186], [9.784, 5.561, 11.78], [5.25, 9.348, 10.514], [8.358, 9.813, 5.816], [4.127, 9.036, 5.692], [3.829, 6.07, 5.61], [2.122, 2.226, 5.309], [4.901, 7.773, 10.855], [5.726, 0.31, 9.953], [5.762, 9.239, 5.52], [9.657, 8.657, 9.297], [7.199, 7.471, 14.542], [5.648, 0.271, 17.766], [9.006, 3.946, 16.582], [3.874, 9.397, 20.452], [0.373, 5.516, 21.932], [2.121, 1.56, 21.556], [1.954, 7.608, 12.914], [7.37, 4.153, 20.462], [2.207, 5.636, 17.843], [2.123, 6.812, 21.56], [9.112, 5.563, 19.981], [7.374, 7.961, 21.987], [9.11, 0.312, 19.969], [0.372, 7.958, 21.983], [2.178, 1.775, 16.3], [0.372, 4.15, 20.458], [2.195, 6.795, 16.081], [2.896, 9.621, 12.283], [7.391, 9.695, 18.328], [5.625, 8.282, 20.172], [3.875, 4.392, 18.293], [2.121, 5.562, 19.977], [3.567, 8.425, 14.294], [9.266, 5.711, 17.834], [7.37, 2.708, 21.985], [7.372, 9.399, 20.453], [9.119, 3.036, 20.169], [5.492, 5.589, 17.75], [9.121, 8.282, 20.168], [0.371, 9.398, 20.454], [7.366, 0.266, 21.927], [6.263, 3.972, 11.622], [0.475, 3.037, 16.338], [9.15, 9.447, 16.293], [9.118, 1.562, 21.555], [5.62, 3.036, 20.171], [1.969, 0.322, 17.763], [5.623, 5.565, 19.979], [0.538, 6.536, 11.819], [5.686, 9.236, 16.43], [7.52, 8.114, 16.281], [3.848, 9.997, 18.284], [3.874, 0.263, 21.925], [2.124, 3.033, 20.166], [0.372, 2.706, 21.978], [0.406, 8.137, 16.248], [5.619, 0.313, 19.967], [3.872, 7.957, 21.983], [7.615, 1.721, 17.374], [2.122, 8.283, 20.168], [4.651, 3.877, 14.146], [5.624, 6.812, 21.565], [1.959, 4.384, 15.992], [3.86, 2.285, 15.133], [5.62, 1.559, 21.555], [3.873, 6.952, 18.032], [4.93, 1.719, 16.699], [0.364, 0.265, 21.925], [3.914, 8.121, 16.243], [0.334, 9.626, 18.321], [9.112, 0.234, 17.857], [9.279, 6.827, 16.165], [7.377, 4.246, 18.435], [0.478, 6.848, 17.994], [7.369, 5.516, 21.943], [9.121, 6.813, 21.564], [3.869, 2.705, 21.985], [3.872, 4.149, 20.459], [2.119, 0.31, 19.972], [0.661, 8.127, 14.316], [3.872, 5.515, 21.934], [2.118, 9.351, 16.478], [6.389, 4.078, 16.259], [0.459, 4.313, 18.217], [2.262, 5.594, 15.066], [3.644, 9.838, 13.643], [2.039, 1.085, 10.652], [7.317, 6.717, 17.771], [0.11, 1.569, 17.66], [3.912, 4.591, 12.067], [6.602, 5.35, 14.227]]}, "structure_after_r2SCAN": {"cell_angstrom": [10.5, 10.5, 27.0], "elements": "O O Si O O O O Si O O O Si O O O Si O Si Si O O O O O O O Si O Si Si O O O Si O O Si O Si O Si O O O O Si O O Si O Si O O O O Si O O Si O O Si Si O O Si Si O Si Si O O O Hf O Hf O Hf Hf Hf Hf Hf O O O O O Hf O O O O O O O Hf O Hf O Hf O Hf O O Hf O Hf O Hf O O O Hf O O O O Hf O O O O O Hf O Hf Hf O O O Hf O Hf O O O O Hf O Hf O O O O O O Be Be O O O La La", "tags": "011101100111100111110100110110010101000001100110000011000111101100001101111222121222221211121211222122211122121111222122121211211211111122222121111111111", "positions_angstrom": [[8.967, 6.445, 8.056], [0.719, 9.279, 11.25], [7.683, 3.347, 16.777], [5.102, 6.9, 9.446], [9.405, 0.626, 7.942], [8.378, 6.209, 12.243], [9.424, 4.929, 10.25], [9.169, 3.607, 6.187], [5.308, 5.463, 5.228], [10.108, 2.383, 14.449], [8.61, 8.816, 11.828], [7.654, 7.515, 11.631], [4.272, 0.606, 13.919], [7.286, 8.563, 7.819], [1.901, 3.538, 7.469], [9.652, 2.837, 12.977], [8.087, 2.576, 12.541], [2.022, 4.359, 8.858], [8.499, 1.024, 9.27], [2.725, 9.438, 9.492], [4.008, 9.13, 7.308], [3.627, 4.748, 9.088], [6.119, 5.39, 7.661], [0.86, 5.498, 8.729], [7.115, 0.2, 9.104], [2.505, 5.813, 13.385], [3.455, 10.267, 8.304], [8.009, 2.488, 9.833], [2.112, 10.041, 10.856], [6.698, 5.622, 6.109], [3.082, 10.198, 5.146], [0.092, 2.179, 11.847], [2.336, 0.606, 7.48], [9.688, 9.387, 10.753], [7.866, 4.524, 5.762], [9.345, 0.424, 10.501], [9.377, 0.523, 6.315], [7.292, 7.122, 5.753], [1.704, 3.716, 5.866], [3.676, 7.601, 5.013], [1.979, 0.696, 5.885], [2.586, 2.74, 12.624], [6.056, 7.392, 11.947], [3.804, 6.419, 7.193], [4.608, 0.813, 8.827], [1.609, 2.396, 11.414], [6.007, 1.418, 11.105], [8.884, 2.026, 5.863], [8.414, 7.812, 8.73], [9.402, 3.874, 7.772], [4.685, 5.792, 8.384], [0.396, 0.261, 5.737], [1.789, 3.608, 10.287], [5.204, 6.403, 15.649], [2.661, 4.949, 5.303], [9.754, 5.168, 8.677], [0.123, 4.007, 5.504], [9.963, 4.432, 12.866], [7.078, 2.699, 11.212], [3.545, 7.205, 11.362], [7.618, 7.326, 10.03], [7.172, 8.71, 6.186], [9.805, 5.567, 11.716], [5.271, 9.362, 10.496], [8.358, 9.813, 5.816], [4.127, 9.036, 5.692], [3.829, 6.07, 5.61], [2.122, 2.226, 5.309], [4.923, 7.783, 10.794], [5.736, 0.322, 9.932], [5.762, 9.239, 5.52], [9.648, 8.675, 9.285], [7.295, 7.503, 14.276], [5.755, 0.256, 17.46], [9.116, 3.998, 16.275], [4.001, 9.394, 20.145], [0.5, 5.512, 21.625], [2.248, 1.557, 21.248], [1.963, 7.641, 12.746], [7.497, 4.15, 20.155], [2.317, 5.632, 17.563], [2.25, 6.809, 21.253], [9.239, 5.56, 19.673], [7.501, 7.958, 21.68], [9.237, 0.309, 19.662], [0.499, 7.955, 21.675], [2.257, 1.764, 15.969], [0.499, 4.146, 20.15], [2.28, 6.815, 15.835], [2.898, 9.652, 12.172], [7.528, 9.698, 18.016], [5.752, 8.279, 19.864], [3.984, 4.371, 17.995], [2.248, 5.559, 19.669], [3.678, 8.364, 14.053], [9.367, 5.731, 17.545], [7.497, 2.705, 21.677], [7.499, 9.396, 20.145], [9.246, 3.033, 19.861], [5.593, 5.568, 17.451], [9.248, 8.279, 19.861], [0.498, 9.395, 20.146], [7.494, 0.263, 21.619], [6.227, 4.044, 11.406], [0.583, 3.041, 16.101], [9.273, 9.507, 15.994], [9.245, 1.559, 21.247], [5.747, 3.033, 19.863], [2.111, 0.339, 17.465], [5.75, 5.562, 19.671], [0.503, 6.598, 11.664], [5.8, 9.222, 16.14], [7.668, 8.154, 15.995], [3.977, 9.963, 17.992], [4.0, 0.26, 21.618], [2.251, 3.03, 19.858], [0.499, 2.703, 21.67], [0.524, 8.196, 16.071], [5.746, 0.31, 19.659], [4.0, 7.954, 21.675], [7.753, 1.741, 17.046], [2.249, 8.28, 19.861], [4.71, 3.858, 13.886], [5.751, 6.809, 21.258], [2.041, 4.393, 15.74], [3.931, 2.225, 14.805], [5.747, 1.556, 21.248], [3.991, 6.943, 17.769], [4.984, 1.687, 16.417], [0.491, 0.262, 21.618], [4.03, 8.116, 15.996], [0.468, 9.625, 17.986], [9.227, 0.273, 17.552], [9.406, 6.888, 15.919], [7.499, 4.244, 18.127], [0.589, 6.847, 17.758], [7.496, 5.513, 21.635], [9.248, 6.81, 21.257], [3.996, 2.702, 21.677], [3.999, 4.146, 20.152], [2.246, 0.307, 19.665], [0.735, 8.231, 14.133], [3.999, 5.512, 21.627], [2.272, 9.382, 16.187], [6.486, 4.048, 15.962], [0.56, 4.308, 17.933], [2.314, 5.61, 14.841], [3.762, 9.785, 13.448], [2.008, 1.101, 10.548], [7.404, 6.712, 17.44], [0.26, 1.584, 17.432], [3.855, 4.576, 11.892], [6.635, 5.335, 13.973]]}, "run_times": ["melt and quench of 2 cells with the learned potential PET-MAD, 64 runs (153 atoms): 1,815 to 4,744 s each on 4 vCPUs (AMD EPYC, Intel Xeon).", "r²SCAN relaxation, 127 runs (153 atoms): 96 to 649 s each on 16 vCPUs (AMD EPYC, Intel Xeon).", "HSE06 single point, 4 runs (153 atoms): 370 to 755 s each on 16 vCPUs (AMD EPYC, Intel Xeon)."]}